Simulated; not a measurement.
{"formula": "CsInThCl6", "space_group": "P-31c", "property": "refractive index and optical absorption", "method": {"name": "r²SCAN+rVV10 by independent particles, moved to HSE06's gap, without excitons, local fields, phonons or spin–orbit coupling", "program": "dft", "known_error": "In our tests on 54 crystals with direct gaps over 1.2 eV, it missed the refractive index measured below the gap by 3% on average, while Abbe numbers were about a quarter too high, and absorption near the edge was often only half the measured."}, "notes": ["The onsets rest on HSE06's gap, which is too narrow in such halides, and leave out excitons, which lower a real edge and so take back part of that error. In our tests on five, that gap lay from 1.5 eV under the measured edge of absorption to 0.3 above it.", "Coordinates of k are in the reciprocal axes of the conventional cell.", "The remaining notes are on the crystal's structure and ground state.", "The gap of a halide in r²SCAN+rVV10 is typically 25 to 35% too narrow, by our tests."], "caution": "Some of these results are doubtful; see the notes after them.", "values": {"refractive_index_at_long_wavelengths": 1.7, "electronic_permittivity": 2.91, "refractive_index_at_589_nm": 1.74, "refractive_index_at_589_nm_by_polarisation": {"across c": 1.76, "along c": 1.7}, "birefringence_at_long_wavelengths": 0.051, "birefringence_at_589_nm": 0.058, "abbe_number": 29, "onset_of_direct_absorption_at_1_per_μm_eV": 4.94, "onset_above_band_gap_eV": 0.0, "onset_of_direct_absorption_at_10_per_μm_eV": 5.12, "direct_absorption_at_589_nm_per_μm": 0, "efficiency_of_an_ideal_solar_cell_0.5_μm_thick_by_direct_absorption_percent": 0.0}, "structure": {"cell": {"a": 7.939, "c": 12.628}, "sites": [["Cs", "2b", 0, 0, 0], ["In", "2c", "1/3", "2/3", 0.25], ["Th", "2d", "2/3", "1/3", 0.25], ["Cl", "12i", 0.0431, 0.3973, 0.6302]], "relaxed_in": "r²SCAN+rVV10", "starting_structure": "a calculated one from the Alexandria database"}, "ground_state": {"method": "r²SCAN+rVV10", "program": "dft", "energy_above_hull_meV_per_atom": 88, "magnetic_order": "none"}, "notes_on_the_results": {"notes": ["Every transition is moved up by 1.03 eV, which makes the least direct gap 4.94 eV, as in HSE06. That is also its band gap.", "The transition across r²SCAN+rVV10's least direct gap, at a point near k = (0.37, 0.26, 0.04), is weak: its Kane energy 2|p|²/m is 0.07 eV, as a mean over polarisations (0.08 across c and 0.05 along c). Several states lie at each end, and the Kane energy is summed over those at one end. The first transition at that point whose mean Kane energy is 1 eV or more lies 0.72 eV higher.", "Up to 12 eV, the mean ε₂, smoothed by 0.1 eV, has peaks of 4.6 at 5.7 eV, 2.1 at 6.7 eV, 5.2 at 8.0 eV and 3.0 at 10.7 eV.", "Spin–orbit coupling, which is left out, narrows the least direct gap by 0.05 eV, and may move the onsets by as much."]}, "run_times": {"this_property": ["HSE06 single point with band energies (18 atoms, 12 k-points, bands at 4 k-points): 33 s on 16 vCPUs (AMD EPYC).", "r²SCAN+rVV10 single point with independent-particle optics (18 atoms, 24 k-points, 216 bands, k·p interpolation between the k-points): 78 s on 4 vCPUs (AMD EPYC).", "r²SCAN+rVV10 single point with independent-particle optics (18 atoms, 24 k-points, 1 k-point for the optics, 77 empty bands): 49 s on 4 vCPUs (AMD EPYC).", "Together these used 17 vCPU-minutes."]}}